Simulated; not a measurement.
{"property": "core-level binding energies and their shifts (XPS)", "surface": "bare Co(0001)", "species": "MoO2Cl2 (dichlorodioxomolybdenum), after a reaction on the surface. It is split into ClMoO2 (bonded to the surface's Co) and Cl (bonded to the surface's Co). Within the adsorbate 1 Mo–Cl bond opened.", "structure_from": "r²SCAN+rVV10 in our DFT code relaxed it, after a search with a learned potential. That search was for the whole adsorbate and met this product on the way, so other products may lie lower, and the barrier to it wasn't calculated. In that functional it lies at -3.09 eV from the clean slab and the free adsorbate.", "series": ["Core levels of the products of the adsorption of compounds of Mo on bare Co(0001), changing the ligands", "Core levels of the products of the adsorption of MoO2Cl2 on the close-packed faces of bare metals, changing the metal", "Core levels of the products of the adsorption of MoO2Cl2 on the metals, nitrides and oxides that meet in selective deposition, changing the surface"], "slab": "The slab was cut from the bulk crystal, with 4 atomic layers. The lowest 2 are held at the bulk's places. Here its cell has 64 Co, Mo, 2 O and 2 Cl in all, on 0.84 nm², which makes 1.19 of the added species per nm².", "definition": "A binding energy is the energy that takes one electron out of that atom's core shell, with the other electrons relaxed and the nuclei held, as in the main line of an X-ray photoelectron spectrum (XPS). It counts from the Fermi level. For a shift from a gas, the clean face's work function is added. A shift is this line less the other, so that a positive one is a higher binding energy. Its initial-state part is the change in the depth of the shell's Kohn–Sham level without a hole, and its final-state part is the rest, which is negative where the hole is better screened. Satellites, multiplets and vibrations are left out.", "method": "Plane-wave PAW DFT in VASP 6.6.1, in r²SCAN, RPBE and PBEsol, all on that one structure, with a cutoff of 450 eV, real-space projectors, Gaussian smearing of 0.15 eV, a shifted 3×3 mesh, and the Coulomb kernel cut off across the vacuum. The PAW files are Co, Mo_sv, O and Cl_GW. Each energy is the difference of two self-consistent total energies, with and without the hole (ΔSCF). The hole is spherical and has no spin, and the rest of the core is frozen. The runs are spin-polarised, with a free moment. The electron goes to the Fermi level. Our own classical correction, for a charge and its mirror image with the calculated dipole, takes out the repulsion of the hole's periodic images. Charges are Bader's, from critic2, and count the hole's own. They're only a rough guide to a shift, since a hole makes its atom's basin swell, and the border between two atoms of one element moves easily. So a species' gain of Bader electrons overstates what the hole draws from the slab, most of all where its atom is bonded to the surface. A bond here is a distance within about 0.4 Å of the sum of two covalent radii.", "scale": "The calculation gives only differences, so each functional is made to match one measured line of each element, which no shift depends on: Mo 3d5/2 at 227.9 eV from the Fermi level in molybdenum (as given by the X-Ray Data Booklet); Cl 2p3/2 at 207.39 eV in HCl gas (as given by Beach, 1985); O 1s at 539.9 eV in H2O gas (as given by Ozaki et al., 2016); Co 2p3/2 at 778.06 eV from the Fermi level in CoTe₂ (as given by Shelke et al., 2025).", "known_errors": "Our lab check was on faces of metals, clean and with atoms or small molecules. r²SCAN missed 19 measured shifts of the substrate's own top atoms by 0.07 eV on average, or 20% of their mean size (RPBE by 0.06 eV and PBEsol by 0.06 eV), and by 0.1 at most, and had the right sign in 15 of the 15 of 0.2 eV or more. It missed 34 binding energies by 0.20 eV on average, or 0.05% (RPBE by 0.26 eV and PBEsol by 0.27 eV), and by 0.7 at most. In a change of those from one species or surface to another it missed by 0.29 eV, or 23% of the changes' mean size. That met our own marks. It had no case like this one, with such a species on this sort of substrate, so these values' errors may be larger. A transition metal's own line in a compound is less sure: r²SCAN missed 6 measured shifts of Ti, Cr, Fe and Co between gases by 0.45 eV on average, or 18% (HSE06 by 0.30 eV). The scale of Mo and Co is set in a metallic crystal, and carries over to other materials less well. On such scales r²SCAN's binding energies of gases were off from measurements by -0.1 to +0.1 eV for Sn, -1.2 to -0.3 eV for Ti, -1.1 to -0.3 eV for Cr, +0.3 to +0.4 eV for Fe and +0.2 to +0.9 eV for Co (at most 0.3%), and no other element was tested. A distance between such a line and another element's has that error too, and shifts between like compounds should be surer. On the molecules by which we chose the PAW files, r²SCAN's shifts differed on average from those of all-electron PySCF, whose whole core relaxes, by 0.17 eV for Mo (3%; 4 molecules; 0.04 eV in the final-state part alone), 0.09 eV for Cl (3%; 7 molecules; 0.03 eV in the final-state part alone), 0.03 eV for O (2%; 8 molecules; 0.05 eV in the final-state part alone) and 0.04 eV for Co (5%; 2 molecules; 0.17 eV in the final-state part alone). In tests on Al, Cu or Ru, a line moved by 0.02 eV on average and 0.07 at most with the holes twice as far apart, at the same coverage (6 holes, in PBEsol); by 0.01 eV on average and 0.02 at most with a finer k-mesh (6 holes, in PBEsol); by 0.04 eV on average and 0.14 at most with a cutoff of 600 eV and exact projectors (6 holes, in r²SCAN). At the top of a tall species the holes' distance moved one by 0.11 eV. No thicker slab of a metal was tested. No shift of a surface species from a free molecule was checked against measurements, and such a one also has the error of the face's vacuum level. The lines are for this coverage, and include the field of the species in the other cells. In three PBEsol tests outside metals, a quarter of the coverage moved a line by 0.14 to 0.37 eV, or 14 to 27% of the species' change to the vacuum level. A line also depends on its structure: bonds 0.02 Å shorter moved one molecule's Hf 4f by 0.22 eV.", "substrate": {"about": "Its own lines are of a hole in a supercell of 36 atoms of the bulk crystal, at the slab's calculated lattice. The scales' crystals have lattices of their own, so even a pure metal's line can differ a little from the one that sets its scale.", "binding_energy_eV": {"Co 2p3/2": {"r²SCAN": 778.42, "RPBE": 778.29, "PBEsol": 778.35}}, "clean_face's_work_function_eV": {"r²SCAN": 5.01, "RPBE": 4.78, "PBEsol": 5.1}, "work_function_with_the_species_in_r²SCAN_eV": 5.17}, "lines": [{"line": "Mo 3d5/2", "atom": "Mo1", "which_is": "Mo in ClMoO2, bonded to 2 O and Cl, and to 2 Co of the surface", "atoms_like_it_with_itself": 1, "bond_lengths_ang": {"O": [1.68, 1.88], "Cl": [2.33], "surface Co": [2.32, 3.05]}, "height_over_the_clean_face's_outermost_heavy_atom_ang": 2.1, "binding_energy_eV": {"r²SCAN": 229.16, "RPBE": 229.1, "PBEsol": 229.1}, "shifts": [{"from": "free MoO2Cl2's Mo bonded to 2 O and 2 Cl", "eV": {"r²SCAN": -5.44, "RPBE": -5.27, "PBEsol": -4.94}, "initial-state_part_in_r²SCAN_eV": -1.44, "final-state_part_in_r²SCAN_eV": -4.0}], "in_r²SCAN": {"bader_charge_without_and_with_the_hole_e": [1.79, 1.36], "species'_gain_of_bader_electrons_with_the_hole": 1.2, "moment_without_and_with_the_hole_muB": [-0.22, 0.51], "correction_for_the_hole's_images_already_included_eV": 0.0}}, {"line": "Cl 2p3/2", "atom": "Cl2", "which_is": "Cl, bonded to 3 Co of the surface", "atoms_like_it_with_itself": 1, "bond_lengths_ang": {"surface Co": [2.3, 2.32, 2.37]}, "height_over_the_clean_face's_outermost_heavy_atom_ang": 1.9, "binding_energy_eV": {"r²SCAN": 198.57, "RPBE": 198.63, "PBEsol": 198.66}, "shifts": [{"from": "free MoO2Cl2's Cl bonded to Mo", "eV": {"r²SCAN": -2.96, "RPBE": -3.01, "PBEsol": -2.81}, "initial-state_part_in_r²SCAN_eV": -0.1, "final-state_part_in_r²SCAN_eV": -2.86}], "in_r²SCAN": {"bader_charge_without_and_with_the_hole_e": [-0.53, -0.03], "species'_gain_of_bader_electrons_with_the_hole": 0.6, "correction_for_the_hole's_images_already_included_eV": -0.01}}, {"line": "O 1s", "atom": "O3", "which_is": "O in ClMoO2, bonded to Mo, and to 3 Co of the surface", "atoms_like_it_with_itself": 1, "bond_lengths_ang": {"Mo": [1.88], "surface Co": [2.03, 2.07, 2.18]}, "height_over_the_clean_face's_outermost_heavy_atom_ang": 1.5, "binding_energy_eV": {"r²SCAN": 530.43, "RPBE": 530.55, "PBEsol": 530.77}, "shifts": [{"from": "free MoO2Cl2's O bonded to Mo", "eV": {"r²SCAN": -2.95, "RPBE": -2.92, "PBEsol": -2.59}, "initial-state_part_in_r²SCAN_eV": 0.03, "final-state_part_in_r²SCAN_eV": -2.98}], "in_r²SCAN": {"bader_charge_without_and_with_the_hole_e": [-1.06, -0.74], "species'_gain_of_bader_electrons_with_the_hole": 0.82, "correction_for_the_hole's_images_already_included_eV": 0.0}}, {"line": "Cl 2p3/2", "atom": "Cl4", "which_is": "Cl in ClMoO2, bonded to Mo, and to Co of the surface", "atoms_like_it_with_itself": 1, "bond_lengths_ang": {"Mo": [2.33], "surface Co": [2.5]}, "height_over_the_clean_face's_outermost_heavy_atom_ang": 2.6, "binding_energy_eV": {"r²SCAN": 198.74, "RPBE": 198.82, "PBEsol": 198.84}, "shifts": [{"from": "free MoO2Cl2's Cl bonded to Mo", "eV": {"r²SCAN": -2.79, "RPBE": -2.83, "PBEsol": -2.63}, "initial-state_part_in_r²SCAN_eV": -0.05, "final-state_part_in_r²SCAN_eV": -2.74}], "in_r²SCAN": {"bader_charge_without_and_with_the_hole_e": [-0.55, -0.02], "species'_gain_of_bader_electrons_with_the_hole": 0.72, "correction_for_the_hole's_images_already_included_eV": -0.02}}, {"line": "O 1s", "atom": "O5", "which_is": "O in ClMoO2, bonded to Mo", "atoms_like_it_with_itself": 1, "bond_lengths_ang": {"Mo": [1.68]}, "height_over_the_clean_face's_outermost_heavy_atom_ang": 3.1, "binding_energy_eV": {"r²SCAN": 529.75, "RPBE": 529.82, "PBEsol": 529.96}, "shifts": [{"from": "free MoO2Cl2's O bonded to Mo", "eV": {"r²SCAN": -3.63, "RPBE": -3.64, "PBEsol": -3.4}, "initial-state_part_in_r²SCAN_eV": -0.64, "final-state_part_in_r²SCAN_eV": -2.99}], "in_r²SCAN": {"bader_charge_without_and_with_the_hole_e": [-0.8, -0.59], "species'_gain_of_bader_electrons_with_the_hole": 0.94, "correction_for_the_hole's_images_already_included_eV": -0.01}}, {"line": "Co 2p3/2", "atom": "Co6", "which_is": "surface Co bonded to 9 Co, and to Cl and Mo of the species", "atoms_like_it_with_itself": 1, "bond_lengths_ang": {"Co": "2.44 to 2.50", "species Cl": [2.5], "species Mo": [3.05]}, "height_over_the_clean_face's_outermost_heavy_atom_ang": 0.1, "doubt": "The atom has a moment, so its measured line is split by the hole's spin, and this is only about the mean of those parts.", "binding_energy_eV": {"r²SCAN": 778.29, "RPBE": 778.11, "PBEsol": 778.17}, "shifts": [{"from": "the substrate's own line", "eV": {"r²SCAN": -0.13, "RPBE": -0.18, "PBEsol": -0.18}, "initial-state_part_in_r²SCAN_eV": -0.15, "final-state_part_in_r²SCAN_eV": 0.02}], "in_r²SCAN": {"bader_charge_without_and_with_the_hole_e": [0.11, 0.0], "moment_without_and_with_the_hole_muB": [1.85, 0.51], "correction_for_the_hole's_images_already_included_eV": 0.0}}, {"line": "Co 2p3/2", "atom": "Co7", "which_is": "surface Co bonded to 9 Co, and to Cl of the species", "atoms_like_it_with_itself": 3, "bond_lengths_ang": {"Co": "2.39 to 2.55", "species Cl": [2.3]}, "height_over_the_clean_face's_outermost_heavy_atom_ang": 0.0, "doubt": "The atom has a moment, so its measured line is split by the hole's spin, and this is only about the mean of those parts.", "binding_energy_eV": {"r²SCAN": 778.26, "RPBE": 778.09, "PBEsol": 778.14}, "shifts": [{"from": "the substrate's own line", "eV": {"r²SCAN": -0.15, "RPBE": -0.2, "PBEsol": -0.21}, "initial-state_part_in_r²SCAN_eV": -0.13, "final-state_part_in_r²SCAN_eV": -0.02}], "in_r²SCAN": {"bader_charge_without_and_with_the_hole_e": [0.14, 0.01], "moment_without_and_with_the_hole_muB": [1.85, 0.51], "correction_for_the_hole's_images_already_included_eV": 0.0}}, {"line": "Co 2p3/2", "atom": "Co8", "which_is": "surface Co bonded to 9 Co, and to O of the species", "atoms_like_it_with_itself": 3, "bond_lengths_ang": {"Co": "2.43 to 2.50", "species O": [2.18]}, "height_over_the_clean_face's_outermost_heavy_atom_ang": 0.1, "doubt": "The atom has a moment, so its measured line is split by the hole's spin, and this is only about the mean of those parts.", "binding_energy_eV": {"r²SCAN": 778.27, "RPBE": 778.06, "PBEsol": 778.11}, "shifts": [{"from": "the substrate's own line", "eV": {"r²SCAN": -0.15, "RPBE": -0.23, "PBEsol": -0.24}, "initial-state_part_in_r²SCAN_eV": -0.15, "final-state_part_in_r²SCAN_eV": 0.0}], "in_r²SCAN": {"bader_charge_without_and_with_the_hole_e": [0.17, 0.04], "moment_without_and_with_the_hole_muB": [1.93, 0.56], "correction_for_the_hole's_images_already_included_eV": 0.0}}, {"line": "Co 2p3/2", "atom": "Co9", "which_is": "surface Co bonded to 9 Co, and to Mo of the species", "atoms_like_it_with_itself": 1, "bond_lengths_ang": {"Co": "2.38 to 2.59", "species Mo": [2.32]}, "height_over_the_clean_face's_outermost_heavy_atom_ang": 0.0, "doubt": "The atom has a moment, so its measured line is split by the hole's spin, and this is only about the mean of those parts.", "binding_energy_eV": {"r²SCAN": 778.55, "RPBE": 778.41, "PBEsol": 778.44}, "shifts": [{"from": "the substrate's own line", "eV": {"r²SCAN": 0.14, "RPBE": 0.11, "PBEsol": 0.09}, "initial-state_part_in_r²SCAN_eV": 0.01, "final-state_part_in_r²SCAN_eV": 0.13}], "in_r²SCAN": {"bader_charge_without_and_with_the_hole_e": [-0.26, -0.31], "moment_without_and_with_the_hole_muB": [1.48, 0.3], "correction_for_the_hole's_images_already_included_eV": 0.0}}], "agreement_of_the_functionals": {"shifts_whose_sign_they_agree_on": 8, "shifts_whose_sign_they_disagree_on": 0, "other_shifts_within_0.1_eV_of_zero_in_one_or_more": 1, "their_mean_span": "0.19 eV, or 9% of the shifts' mean size"}, "clean_face's_top_atoms'_binding_energies_in_r²SCAN_eV": ["Co bonded to 9 Co, 0.0 Å deep: 778.28", "Co bonded to 12 Co, 1.9 Å deep: 778.47"], "structure": {"about": "In Å, with z along the outward normal. The atoms with lines are numbered, and the rest of the species and the slab's nearest atoms follow.", "cell_ang": [[9.853, 0.0, 0.0], [-4.927, 8.533, 0.0], [0.0, 0.0, 20.0]], "atoms": ["Mo1 0.00 0.00 0.00", "Cl2 -2.14 -3.47 -0.21", "O3 1.45 -1.07 -0.54", "Cl4 0.56 2.20 0.55", "O5 -1.12 -0.71 1.03", "Co6 0.37 2.32 -1.94", "Co7 -3.38 -4.08 -2.05", "Co8 2.84 -1.95 -1.97", "Co9 -0.95 0.21 -2.11", "Co 0.37 -1.92 -2.03", "Co 1.65 0.21 -2.14", "Co -0.83 -4.10 -2.02", "Co -2.11 -1.90 -1.98", "Co -0.87 -1.24 -4.00", "Co -2.13 0.92 -4.05", "Co -3.36 -5.49 -3.98", "Co -3.34 0.19 -2.09", "Co -4.56 -3.36 -4.02", "Co 0.35 0.92 -4.00", "Co -2.10 2.32 -2.10", "Co -2.11 -3.36 -3.97", "Co 5.27 -1.92 -2.11", "Co -5.81 -4.07 -2.11", "Co 4.04 -1.23 -3.99", "Co 2.82 -3.34 -4.00", "Co 2.84 2.31 -2.12", "Co 1.60 -4.09 -2.10", "Co -0.87 3.04 -3.99", "Co 1.58 -1.24 -4.01", "Co 4.10 0.21 -2.11", "Co -3.33 -1.23 -4.00", "Co 4.05 3.06 -4.01", "Co 0.35 -3.35 -3.98"]}, "run_times": ["the ground state of a slab in VASP, in PBEsol and then RPBE and then r²SCAN (69 atoms): 3,686 s on 16 vCPUs (AMD EPYC).", "a core hole of a slab in VASP, in PBEsol and then RPBE and then r²SCAN, 9 runs (69 atoms): 3,273 to 6,274 s each on 16 vCPUs (AMD EPYC, Intel Xeon)."]}